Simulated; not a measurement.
{"formula": "Ca2(C2O4)Cl2·2H2O", "space_group": "C2/m", "property": "surface energy and band edges", "of": {"face": "(0 0 1)", "terminations": ["2 H, with 2 O at 0.15 Å beneath it as cut", "Cl, with Ca at 1.39 Å beneath it as cut"]}, "method": {"name": "r²SCAN on a slab, with HSE06 for the band edges that are marked so", "program": "dft", "known_error": "We haven't tested such a face's values against measurement."}, "notes": ["The cut breaks 5.6 Ca–O (2.49 Å) bonds per nm², besides 5.6 H–Cl (2.16 Å) contacts, for the two new faces together.", "The slab's two sides differ, so its energy and stress are their means, and any pair of numbers is in the order of the terminations.", "The slab is bare and stoichiometric. A learned potential (PET-OMat) chose its cut and starting positions, from which r²SCAN relaxed it, with its middle held. A reconstruction may have been missed.", "The remaining notes are on the crystal's structure and ground state.", "The gap in r²SCAN is typically 20 to 30% too narrow, by our tests."], "structure": {"cell": {"a": 9.779, "b": 7.346, "c": 6.931, "beta": 130.84}, "sites": [["Ca", "4i", 0.1364, 0, 0.8866], ["H", "8j", 0.0903, 0.2722, 0.5282], ["C", "4g", 0, 0.3942, 0], ["O", "4h", 0, 0.1895, 0.5], ["O", "8j", 0.1108, 0.3178, 0.9916], ["Cl", "4i", 0.2362, 0, 0.3784]], "relaxed_in": "r²SCAN", "starting_structure": "a measured one from the Crystallography Open Database", "slab": {"atoms": 48, "thickness_A": 15.7, "surface_cell": {"a": 6.12, "b": 6.12, "gamma": 106.2}}}, "values": {"mean_surface_energy_J_per_m2": 0.34, "ionisation_energy_eV": null, "electron_affinity_eV": null, "mean_tensile_surface_stress_averaged_over_directions_N_per_m": 0.0, "outer_atoms_move_out_from_slab_middle_A": [{"H": 0.27}, {"Cl": -0.12}]}, "ground_state": {"method": "r²SCAN", "program": "dft", "energy_above_hull_meV_per_atom": 2, "magnetic_order": "none"}, "notes_on_the_results": {"notes": ["Once relaxed, the slab seems to have an electric field inside, which tilts its levels from one face to the other. So its levels are unreliable, and aren't given as values."]}, "run_times": {"this_property": ["The learned potential PET-OMat, first guess at the structure, which DFT may not use (16 atoms): 11 s on 4 vCPUs (Intel Xeon).", "The learned potential PET-OMat, screening and relaxations of candidate slabs, 3 runs (at most 128 atoms): from 2.7 min (1 face) to 14 min (14 faces) on 16 vCPUs, summing to 20 min.", "r²SCAN relaxation in a fixed cell, 6 runs (cell with vacuum): from 19 s (32 atoms, 9 k-points, 6 steps) to 93 s (64 atoms, 6 k-points, 13 steps) on 16 vCPUs (Intel Xeon), summing to 4.3 min.", "r²SCAN single point, 7 runs (cell with vacuum): from 14 s (32 atoms, 16 k-points) to 77 s (96 atoms, 12 k-points) on 16 vCPUs (Intel Xeon), summing to 3.8 min.", "r²SCAN single point, 6 runs: from 13 s (16 atoms, 80 k-points) to 51 s (32 atoms, 16 k-points, cell with vacuum) on 4 vCPUs (Intel Xeon), summing to 2.4 min.", "r²SCAN single point with band energies, 3 runs (cell with vacuum): from 47 s (48 atoms, 16 k-points, bands at 20 k-points) to 1.9 min (96 atoms, 12 k-points, bands at 17 k-points) on 16 vCPUs (Intel Xeon), summing to 3.6 min.", "r²SCAN single point with band energies, 2 runs (16 atoms, bands at 1 k-point): 8 s (3×3×3 k-mesh) and 10 s (45 k-points) on 4 vCPUs (Intel Xeon).", "HSE06 single point with band energies (16 atoms, 3×3×3 k-mesh, bands at 5 k-points): 16 s on 16 vCPUs (Intel Xeon).", "HSE06 single point, 3 runs (4 k-points, cell with vacuum): from 18 s (32 atoms) to 62 s (64 atoms) on 16 vCPUs (Intel Xeon), summing to 1.8 min.", "Together these used 9.1 vCPU-hours.", "These runs were for 3 cuts of its faces together."]}}